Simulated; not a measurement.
{"formula": "Sc2C", "space_group": "P-3m1", "property": "electron–phonon coupling and superconductivity", "method": {"name": "An attempt at harmonic phonons and their coupling to the electrons by linear response in r²SCAN, without spin–orbit coupling, and then at the isotropic Eliashberg equations, with an assumed μ* of 0.13, the conventional value (arXiv:cond-mat/9604124), which we take at the phonons' root mean square energy", "program": "dft", "known_error": "In our tests, several metals that have been made had an imaginary phonon in PBEsol, and of the 48 that didn't, three had one in r²SCAN."}, "notes": ["The DFT code relaxed the crystal again in r²SCAN, where its volume is the same. Linear response gave its harmonic phonons and their coupling to the electrons, on a mesh that stands for a supercell 13 Å wide. The electrons' smearing of 0.4 eV, with which the phonons were calculated, can hide a weak charge-density wave. For the sums over the Fermi surface, the phonons and their coupling were interpolated onto a much denser mesh.", "The remaining notes are on the crystal's structure and ground state.", "A real form can lie above another if it is made at high pressure or temperature. DFT can also misrank two forms, as r²SCAN puts rutile above anatase, and hcp Co above bcc."], "caution": "The crystal's structure or ground state is in some doubt; see the notes after the results.", "values": {"electron_phonon_coupling_lambda": null, "superconducting_temperature_K": null}, "structure": {"cell": {"a": 3.338, "c": 5.611}, "sites": [["Sc", "2d", "1/3", "2/3", 0.2185], ["C", "1a", 0, 0, 0]], "relaxed_in": "r²SCAN", "starting_structure": "a calculated one from the Materials Project"}, "ground_state": {"method": "r²SCAN", "program": "dft", "energy_above_hull_meV_per_atom": 26, "magnetic_order": "antiferromagnetic"}, "notes_on_the_results": {"notes": ["No value is given. The ground state has moments, which a run in PBEsol didn't keep, and this calculation is of the crystal without them.", "In r²SCAN it has an imaginary harmonic phonon, of 2.7i meV at q = (0, 0, 0.33) in the reciprocal axes of the cell that is given, but the energy's curvature along that mode is only −0.056 eV/Å². That is small enough to be an error of the meshes or the functional. Over the two modes of that frequency, Sc has 64% of the atoms' mean square displacement and C 36%. That displacement is 100% in the plane of a and b. Sc moves almost rigidly with its nearest neighbours (C). The run stops at the first phonon past about 2.5i meV, so any that it hadn't reached may be more strongly imaginary. There were 3 runs, in which the phonons' mesh, the k-points and the Fermi surface's mesh stood for supercells of the following widths. At 13, 38 and 103 Å, some phonons came out imaginary between the calculated wavevectors, and λ was 0.24. At 17, 33 and 133 Å, a calculated phonon was imaginary, at 2.7i meV. At 17, 50 and 133 Å, the same happened. The last run that gave numbers is the one at 13, 38 and 103 Å. The run's numbers follow all the same. They may be far off.", "Coupling: λ = 0.24, with 0.83 states per eV per atom at r²SCAN's Fermi level. The density of states is averaged over much less than 0.1 eV, and a mean over that range differs from it. The phonons that couple have a logarithmic mean of 26.1 meV and a root mean square of 36.6 meV, so λ⟨ω²⟩ = 318 meV². That product goes inversely as the mass of the atoms that move, so it weighs light atoms most, and compares the strength of scattering only between crystals of like masses. The highest phonon is 74.1 meV.", "Phonons under 27.3 meV give half of λ. By wavevector, the 27% of the zone that couples most strongly gives half. The three lowest of the 9 branches give 44%. By the atoms that move, Sc gives 0.17 and C gives 0.07.", "Transition: the isotropic Eliashberg equations give none down to 0.1 K with an assumed repulsion of μ* = 0.13, or even 0.10.", "The coupling makes the electrons 1 + λ = 1.24 times as heavy, and with that their heat capacity over the temperature is γ = 7.24 mJ/(mol K²) per formula unit. The bands alone give a plasma energy of E = 2.6 eV and a Fermi speed of v = 0.24 × 10⁶ m/s, in the mean over directions. With no isotropic transition, no gap, penetration depth or coherence length is given.", "With an eighth of the points on the mesh for the Fermi surface, λ comes out within 1%. The full mesh's density of states is within 3% of the converged one. These numbers are from the run at 13, 38 and 103 Å. At q = (0, 0, 0.5) and q = (0.5, 0, 0.5) in the reciprocal axes of the cell that is given, where a distortion would double the primitive cell, the phonons are merely interpolated, so an instability there could be missed. The usual correction of the interpolated phonons, from the Fermi surface's mesh, couldn't be had, so they are interpolated plainly, which can put λ a fifth or more off.", "The remaining notes are on the crystal's structure and ground state.", "The crystal lies 26 meV per atom above another structure of this formula, one built by analogy with a form of Lu₂C, in space group R-3m.", "Only some starts reach its moments, and DFT often gives such a metal moments that the real one lacks, so this one's may not be real."]}, "run_times": {"this_property": ["r²SCAN single point (3 atoms, 196 k-points): 4 s on 4 vCPUs (AMD EPYC).", "r²SCAN relaxation (3 atoms, 847 k-points, 5 steps): 8 s on 4 vCPUs (AMD EPYC).", "r²SCAN relaxation (3 atoms, 4,356 k-points, 3 steps): 7 s on 16 vCPUs (AMD EPYC).", "r²SCAN DFPT electron–phonon coupling with its ground state, Boltzmann resistivity and Eliashberg equations (3 atoms, 972 k-points, 36-point q-mesh, 18,432-point fine k- and q-mesh): 36 min on 16 vCPUs (AMD EPYC).", "r²SCAN DFPT electron–phonon coupling with its ground state, Boltzmann resistivity and Eliashberg equations, stopped early after an imaginary phonon (3 atoms, 600 k-points, 75-point q-mesh): 62 s on 16 vCPUs (AMD EPYC).", "r²SCAN DFPT electron–phonon coupling with its ground state, Boltzmann resistivity and Eliashberg equations, stopped early after an imaginary phonon (3 atoms, 2,025 k-points, 75-point q-mesh): 1.9 min on 60 vCPUs (Intel Xeon).", "Together these used 12 vCPU-hours."]}}